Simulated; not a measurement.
{"layers_of": "P", "formula": "P", "series": "Only the coverage changes.", "face": "MnP-type RhSi(011)", "about": "Part of a network of reactions for the thermal atomic layer deposition of RhSi on itself. The slab was cut from the crystal at rev-vdW-DF2's lattice (a = 5.570, b = 3.107, c = 6.393 Å), and is 7.0 Å thick, with its lowest 50% of atoms held and Si outermost. In rev-vdW-DF2 it had the lowest surface energy of 38 endings of 9 low-index faces that aren't polar, each in its smallest cell, at chemical potentials midway between those of the film's equilibria with its two neighbouring solids. In rev-vdW-DF2's tests of this slab with Cl, CO and an adatom, a finer k-mesh than the energies' moved an energy of adsorption by up to 0.02 eV (1.2%), and more held layers by 0.05 eV (3.8%), where the percentages are of those energies' mean size. The film is taken to be this form of the crystal, though it may grow in another, or be amorphous.", "method": "Plane-wave PAW DFT in our DFT code. rev-vdW-DF2 made the structures and vibrations, from starts that learned potentials proposed, and r²SCAN+rVV10, optB88-vdW and RPBE are single points on those structures. optB88-vdW is close kin to rev-vdW-DF2, so their agreement shows little. RPBE has no dispersion, so it binds large fragments too weakly, to the slab and to each other. A star marks what is adsorbed. Energies are electronic, with no zero-point energy unless they say so. PET-MAD ran with D3 dispersion. The slab is Rh48Si48, with its lowest 48 atoms held, in a cell of 1.58 nm² by 22.5 Å, with a dipole correction. Its k-mesh is 2×2 shifted for structures and 2×2 shifted for energies, which are extrapolated from a Gaussian smearing of 0.2 eV. Each energy had a search for lower electronic states. rev-vdW-DF2's also tested for a magnet, and the other methods have spin only where it found one. Each layer is the lowest that was found with every copy whole and touching the slab, and with no atom of the slab over about 1.8 Å from its site. It has to repeat with the cell, so an order that doesn't fit is missed. Copies may not come within bonding distance, of about 1.25 single bonds, except by metal, Si or B atoms, or as bare P. Nothing here tests a layer against breaking up, or against a compound of the film.", "known_errors": ["Against 9 binding energies of H, O and small molecules on Ru, Rh and Ir, derived from measurements, the mean absolute error was 0.33 eV (29% of the mean size) in rev-vdW-DF2, 0.49 (43%) in r²SCAN+rVV10, 0.33 (29%) in optB88-vdW and 0.29 (25%) in RPBE. In rev-vdW-DF2, all of them were too strong. RPBE's error is mostly that of NH₃ and two alkanes, which it binds too weakly or not at all. In rev-vdW-DF2, 7 differences between them of over 0.2 eV (0.61 on average) were 25% off, and 100% had the right sign. So rev-vdW-DF2 missed our pass mark (0.2 eV and 25%, with differences under 50% off and 85% right in sign). Trends between faces are barely tested. No measured case had a halogen, a precursor or a large ligand, or was on Mo or a compound.", "Against the 7 densest layers seen in vacuum on Ru and Rh, the mean absolute error was 0.10 of a layer (17% of the mean size) in rev-vdW-DF2, 0.14 (23%) in r²SCAN+rVV10, 0.10 (17%) in optB88-vdW and 0.08 (14%) in RPBE. Ours end where one more molecule binds by under 30 kT, partly at assumed temperatures, and Cl's and Br's were 56% and 31% too dense in rev-vdW-DF2, though slow sticking may limit the measured ones. Against 2 measured falls of binding with coverage on Ru, the mean absolute error was 0.18 eV (41% of the mean size) in rev-vdW-DF2, 0.15 (34%) in r²SCAN+rVV10, 0.18 (40%) in optB88-vdW and 0.07 (16%) in RPBE. So rev-vdW-DF2 met our pass mark (20% in the layers, and 0.2 eV and 50% in the falls). No measured case was of a large ligand, or on Mo or a compound.", "For 42 random fragments and faces, a search twice as long from another seed differed by 0.010 eV a copy on average over 216 counts (4% of their mean change with coverage), and 0.24 at worst, where no atom of the slab had moved by over 0.8 Å. Where one had, it was 0.037 eV a copy on average over 69 counts (11% of their mean change with coverage), and 0.23 at worst.", "In 54 random cases with no spin in the narrower cells, VASP's r²SCAN+rVV10 gave the changes in a copy's mean energy with coverage within 0.011 eV of this program's on average (2.4% of their mean size), and 0.05 eV at worst."], "search": "At each count the learned potential PET-MAD began 64 to 144 relaxations, of ordered and random arrangements and of changes to the lowest. Another learned potential also ranked the lowest, with short anneals. DFT relaxed up to 4 of each count, and a lower one may exist.", "reaction": "PH3(g) → P* + 1.5 H2(g)", "how_to_read": "A further copy's energy is the mean for those added since the row before. Structures have z from the clean slab's highest atom. Only the last listed copy vibrates, with everything else still, and it needn't be a typical one.", "clean_face_in_rev-vdW-DF2": {"sides_Å": [[13.22, 0.0], [-5.57, 11.98]], "repeats_of_its_smallest_cell": 4, "work_function_eV": 4.84, "highest_atoms_Å": "Si 11.71 0.80 -1.38; Si 7.02 3.80 -1.38; Si -2.37 9.79 -1.38; Si 2.32 6.80 -1.38; Si 4.75 9.46 -1.38; Si 5.62 0.48 -1.38; Si 9.45 6.47 -1.38; Si 0.93 3.47 -1.38; Rh 2.45 9.17 -0.78; Rh 3.32 0.18 -0.78; Rh 7.15 6.17 -0.78; Rh -1.38 3.18 -0.78; Rh 7.72 1.59 -0.78; Rh 3.02 4.59 -0.78; Rh 6.85 10.58 -0.78; Rh -1.67 7.58 -0.78; Rh 4.15 11.64 -0.54; Rh 5.02 2.65 -0.54; Rh 8.85 8.64 -0.54; Rh 0.33 5.65 -0.54; Rh 4.55 7.17 -0.54; Rh -0.15 10.17 -0.54; Rh 9.24 4.18 -0.54; Rh 0.72 1.18 -0.54; Si 9.94 1.96 0.00; Si 5.25 4.96 0.00; Si -4.14 10.95 0.00; Si 0.55 7.96 0.00; Si 1.85 11.34 0.00; Si 2.72 2.35 0.00; Si 6.54 8.35 0.00; Si -1.97 5.35 0.00"}, "layers": [{"copies": 1, "per_nm²": 0.6, "each_further_copy_eV": {"rev-vdW-DF2": -0.87, "r²SCAN+rVV10": -0.96, "optB88-vdW": -0.79, "RPBE": -0.57, "range": "0.39 eV, 49% of their mean size (0.17 eV without RPBE)", "signs": "agree"}, "in_rev-vdW-DF2": {"copies_by_their_bonds": {"P to 2 Rh and 2 Si": 1}, "bonds_to_the_slab_Å": {"P–Rh": "2.49 to 2.63", "P–Si": "2.25 to 2.31"}, "mean_bader_charge_e": -0.65, "work_function_eV": 4.89, "largest_move_of_a_slab_atom_Å": 0.19, "the_last_copy's_wavenumbers_cm-1": "122 251 311", "structure_Å": "P 8.41 0.82 1.41"}}, {"copies": 4, "per_nm²": 2.5, "each_further_copy_eV": {"rev-vdW-DF2": -0.91, "r²SCAN+rVV10": -0.99, "optB88-vdW": -0.84, "RPBE": -0.62, "range": "0.37 eV, 44% of their mean size (0.15 eV without RPBE)", "signs": "agree"}, "mean_of_all_copies_eV": {"rev-vdW-DF2": -0.9, "r²SCAN+rVV10": -0.98, "optB88-vdW": -0.82, "RPBE": -0.61}, "in_rev-vdW-DF2": {"copies_by_their_bonds": {"P to 2 Rh and 2 Si": 4}, "bonds_to_the_slab_Å": {"P–Rh": "2.49 to 2.64", "P–Si": "2.25 to 2.31"}, "to_the_nearest_other_copy_Å": "5.57", "mean_bader_charge_e": -0.64, "work_function_eV": 5.01, "largest_move_of_a_slab_atom_Å": 0.21, "the_last_copy's_wavenumbers_cm-1": "121 252 309", "structure_Å": "P 8.39 0.78 1.40; P 7.51 9.76 1.40; P -1.01 6.77 1.40; P 3.69 3.78 1.40"}}, {"copies": 8, "per_nm²": 5.1, "each_further_copy_eV": {"rev-vdW-DF2": -0.6, "r²SCAN+rVV10": -0.5, "optB88-vdW": -0.53, "RPBE": -0.17, "range": "0.43 eV, 96% of their mean size (0.10 eV without RPBE)", "signs": "agree"}, "mean_of_all_copies_eV": {"rev-vdW-DF2": -0.75, "r²SCAN+rVV10": -0.74, "optB88-vdW": -0.68, "RPBE": -0.39}, "in_rev-vdW-DF2": {"copies_by_their_bonds": {"P to 2 Rh and 2 Si": 4, "P to 2 Rh and 1 Si": 4}, "bonds_to_the_slab_Å": {"P–Rh": "2.35 to 2.87", "P–Si": "2.20 to 2.84"}, "to_the_nearest_other_copy_Å": "2.27 to 3.74", "contacts_of_bonding_length_between_copies": {"P–P": 3}, "mean_bader_charge_e": -0.34, "work_function_eV": 5.0, "largest_move_of_a_slab_atom_Å": 0.27, "the_last_copy_is_bonded": "P to 2 Rh and 2 Si", "the_last_copy's_wavenumbers_cm-1": "92 261 308", "structure_Å": "P 8.27 0.89 1.53; P 7.45 9.67 1.48; P -1.04 6.73 1.49; P 7.29 4.73 1.40; P 6.56 2.56 1.24; P 1.99 5.69 1.32; P 2.92 7.76 1.33; P 2.15 0.59 1.48"}}, {"copies": 12, "per_nm²": 7.6, "each_further_copy_eV": {"rev-vdW-DF2": -0.69, "r²SCAN+rVV10": -0.5, "optB88-vdW": -0.72, "RPBE": -0.2, "range": "0.52 eV, 99% of their mean size (0.22 eV without RPBE)", "signs": "agree"}, "mean_of_all_copies_eV": {"rev-vdW-DF2": -0.73, "r²SCAN+rVV10": -0.66, "optB88-vdW": -0.69, "RPBE": -0.33}, "in_rev-vdW-DF2": {"copies_by_their_bonds": {"P to 2 Rh": 4, "P to 2 Rh and 1 Si": 3, "P to 1 Si": 2, "P to 1 Rh and 2 Si": 1, "P to 1 Rh": 1, "P to 1 Rh and 1 Si": 1}, "bonds_to_the_slab_Å": {"P–Rh": "2.32 to 2.57", "P–Si": "2.25 to 2.71"}, "to_the_nearest_other_copy_Å": "2.18 to 2.27", "contacts_of_bonding_length_between_copies": {"P–P": 8}, "mean_bader_charge_e": -0.15, "work_function_eV": 5.14, "largest_move_of_a_slab_atom_Å": 0.41, "the_last_copy_is_bonded": "P to 1 Si", "the_last_copy's_wavenumbers_cm-1": "245 274 313", "structure_Å": "P 5.58 10.82 1.45; P -0.67 2.14 1.23; P 5.50 8.75 2.27; P 3.56 8.00 1.40; P -2.85 8.78 1.29; P -1.94 10.84 1.37; P 0.68 14.11 1.41; P 9.87 4.30 1.85; P 0.14 4.19 1.74; P 2.32 3.98 1.69; P 7.98 5.29 1.35; P 6.27 4.23 2.24"}}, {"copies": 16, "per_nm²": 10.1, "each_further_copy_eV": {"rev-vdW-DF2": -0.72, "r²SCAN+rVV10": -0.72, "optB88-vdW": -0.66, "RPBE": -0.29, "range": "0.43 eV, 72% of their mean size (0.06 eV without RPBE)", "signs": "agree"}, "mean_of_all_copies_eV": {"rev-vdW-DF2": -0.73, "r²SCAN+rVV10": -0.68, "optB88-vdW": -0.68, "RPBE": -0.32}, "in_rev-vdW-DF2": {"copies_by_their_bonds": {"P to 2 Rh": 7, "P to 1 Si": 4, "P to 1 Rh and 1 Si": 3, "P to 1 Rh": 1, "P to 2 Rh and 1 Si": 1}, "bonds_to_the_slab_Å": {"P–Rh": "2.30 to 2.69", "P–Si": "2.25 to 2.38"}, "to_the_nearest_other_copy_Å": "2.16 to 2.30", "contacts_of_bonding_length_between_copies": {"P–P": 14}, "mean_bader_charge_e": -0.18, "work_function_eV": 5.08, "largest_move_of_a_slab_atom_Å": 0.33, "the_last_copy_is_bonded": "P to 2 Rh and 1 Si", "the_last_copy's_wavenumbers_cm-1": "218 255 291", "structure_Å": "P 5.52 11.14 1.21; P 10.97 1.23 2.25; P -0.44 2.20 1.22; P 5.51 9.15 2.27; P 3.66 8.14 1.41; P -3.37 10.38 2.26; P -1.36 11.17 1.53; P 6.01 2.19 1.43; P 2.10 12.86 1.84; P 9.93 4.50 1.98; P 0.34 4.24 1.88; P 2.49 3.94 1.67; P -3.12 8.23 1.58; P 7.98 5.21 1.35; P 6.24 4.21 2.32; P -0.91 8.86 1.73"}}, {"copies": 20, "per_nm²": 12.6, "each_further_copy_eV": {"rev-vdW-DF2": -0.4, "r²SCAN+rVV10": -0.35, "optB88-vdW": -0.34, "RPBE": 0.06, "range": "0.46 eV, 160% of their mean size (0.06 eV without RPBE)", "signs": "differ, but only by RPBE's"}, "mean_of_all_copies_eV": {"rev-vdW-DF2": -0.66, "r²SCAN+rVV10": -0.61, "optB88-vdW": -0.62, "RPBE": -0.24}, "in_rev-vdW-DF2": {"copies_by_their_bonds": {"P to 1 Si": 7, "P to 2 Rh": 5, "P to 1 Rh": 4, "P to 1 Rh and 1 Si": 3, "P to 2 Rh and 1 Si": 1}, "bonds_to_the_slab_Å": {"P–Rh": "2.32 to 2.68", "P–Si": "2.24 to 2.81"}, "to_the_nearest_other_copy_Å": "2.18 to 2.31", "contacts_of_bonding_length_between_copies": {"P–P": 21}, "mean_bader_charge_e": -0.14, "work_function_eV": 5.14, "largest_move_of_a_slab_atom_Å": 0.5, "the_last_copy_is_bonded": "P to 2 Rh", "the_last_copy's_wavenumbers_cm-1": "192 255 267", "structure_Å": "P 6.24 2.09 1.24; P 0.41 12.19 2.37; P 10.39 2.68 2.54; P 10.05 4.94 2.36; P 6.29 4.12 2.23; P -1.35 11.23 1.28; P 8.08 4.93 1.19; P -3.32 10.77 2.38; P 3.31 10.25 1.68; P -0.87 2.98 1.53; P 2.30 2.37 2.49; P -0.30 9.08 2.01; P 3.65 8.00 1.55; P 0.44 1.27 1.88; P 2.19 4.51 1.76; P -1.95 7.67 1.77; P 5.71 8.68 2.29; P 0.08 4.95 2.02; P -3.86 8.71 1.84; P 5.56 10.87 1.57"}}, {"copies": 22, "per_nm²": 13.9, "each_further_copy_eV": {"rev-vdW-DF2": -0.19, "r²SCAN+rVV10": -0.17, "optB88-vdW": -0.12, "RPBE": 0.35, "range": "0.54 eV, 260% of their mean size (0.07 eV without RPBE)", "signs": "differ, but only by RPBE's"}, "mean_of_all_copies_eV": {"rev-vdW-DF2": -0.62, "r²SCAN+rVV10": -0.57, "optB88-vdW": -0.57, "RPBE": -0.19}, "in_rev-vdW-DF2": {"copies_by_their_bonds": {"P to 1 Si": 8, "P to 1 Rh and 1 Si": 8, "P to 2 Rh": 3, "P to 1 Rh": 2, "P to 2 Rh and 1 Si": 1}, "bonds_to_the_slab_Å": {"P–Rh": "2.31 to 2.88", "P–Si": "2.29 to 2.81"}, "to_the_nearest_other_copy_Å": "2.16 to 2.26", "contacts_of_bonding_length_between_copies": {"P–P": 23}, "mean_bader_charge_e": -0.13, "work_function_eV": 5.04, "largest_move_of_a_slab_atom_Å": 0.34, "the_last_copy_is_bonded": "P to 2 Rh and 1 Si", "the_last_copy's_wavenumbers_cm-1": "164 263 306", "structure_Å": "P -2.34 5.27 2.49; P 5.26 2.47 1.89; P 0.70 5.64 1.86; P -1.89 11.75 1.67; P -3.56 10.51 2.50; P 5.50 4.64 2.51; P 1.50 7.67 2.32; P 5.13 10.95 1.39; P 9.02 4.30 1.69; P 3.43 8.05 1.17; P 9.19 2.22 2.54; P 7.24 1.56 1.58; P -2.15 7.43 1.81; P -0.25 10.34 1.84; P 7.33 5.70 1.78; P 9.11 8.38 1.91; P 5.25 8.81 2.25; P 1.61 11.48 2.44; P 1.69 2.39 2.26; P -0.51 2.13 1.37; P 2.44 4.36 1.72; P 12.62 -0.07 1.82"}}, {"copies": 25, "per_nm²": 15.8, "each_further_copy_eV": {"rev-vdW-DF2": 0.74, "r²SCAN+rVV10": 0.97, "optB88-vdW": 0.9, "RPBE": 1.16, "range": "0.42 eV, 45% of their mean size (0.23 eV without RPBE)", "signs": "agree"}, "mean_of_all_copies_eV": {"rev-vdW-DF2": -0.46, "r²SCAN+rVV10": -0.39, "optB88-vdW": -0.39, "RPBE": -0.03}, "in_rev-vdW-DF2": {"copies_by_their_bonds": {"P to 1 Rh and 1 Si": 8, "P to 1 Si": 8, "P to 1 Rh": 5, "P to 2 Rh": 2, "P to 2 Rh and 1 Si": 1, "P to 3 Rh and 2 Si": 1}, "bonds_to_the_slab_Å": {"P–Rh": "2.28 to 2.67", "P–Si": "2.26 to 2.85"}, "to_the_nearest_other_copy_Å": "2.16 to 2.37", "contacts_of_bonding_length_between_copies": {"P–P": 31}, "mean_bader_charge_e": -0.11, "work_function_eV": 4.79, "largest_move_of_a_slab_atom_Å": 0.64, "the_last_copy_is_bonded": "P to 3 Rh and 2 Si", "the_last_copy's_wavenumbers_cm-1": "196 213 332", "structure_Å": "P 4.31 7.28 1.76; P 8.51 3.91 1.99; P -0.75 10.04 1.98; P 0.73 1.50 2.07; P -3.90 11.54 2.68; P 0.71 7.64 2.58; P 9.49 1.19 2.60; P 5.42 5.42 2.60; P 2.54 8.68 1.81; P 7.43 5.80 1.64; P -1.94 11.89 1.65; P -0.90 4.01 1.46; P 7.03 2.39 1.19; P 6.25 10.58 1.91; P 2.72 4.79 1.73; P -2.30 8.50 1.30; P 0.68 5.47 1.92; P 4.51 1.92 2.20; P 8.60 7.62 2.25; P 4.10 11.07 1.87; P 6.03 8.46 2.57; P -2.58 6.74 2.61; P 7.31 0.60 2.47; P 2.51 2.81 2.76; P 12.03 0.94 0.80"}}, {"copies": 26, "per_nm²": 16.4, "each_further_copy_eV": {"rev-vdW-DF2": -0.39, "r²SCAN+rVV10": -0.35, "optB88-vdW": -0.13, "RPBE": 0.27, "range": "0.66 eV, 232% of their mean size (0.26 eV without RPBE)", "signs": "differ, but only by RPBE's"}, "mean_of_all_copies_eV": {"rev-vdW-DF2": -0.45, "r²SCAN+rVV10": -0.38, "optB88-vdW": -0.38, "RPBE": -0.02}, "in_rev-vdW-DF2": {"copies_by_their_bonds": {"P to 1 Rh and 1 Si": 9, "P to 1 Si": 8, "P to 1 Rh": 6, "P to 2 Rh and 1 Si": 1, "P to 3 Rh and 2 Si": 1, "P to 1 Rh and 2 Si": 1}, "bonds_to_the_slab_Å": {"P–Rh": "2.31 to 2.96", "P–Si": "2.32 to 2.86"}, "to_the_nearest_other_copy_Å": "2.16 to 2.27", "contacts_of_bonding_length_between_copies": {"P–P": 34}, "mean_bader_charge_e": -0.1, "work_function_eV": 4.85, "largest_move_of_a_slab_atom_Å": 0.55, "the_last_copy_is_bonded": "P to 1 Rh and 2 Si", "the_last_copy's_wavenumbers_cm-1": "325 377 397", "structure_Å": "P 4.03 7.52 1.69; P 8.75 3.65 1.96; P -0.90 10.27 1.88; P 0.73 1.72 1.94; P -3.83 11.74 2.70; P 0.35 7.40 2.50; P 9.51 0.81 2.62; P 5.50 4.95 2.42; P 2.80 9.31 1.85; P 7.48 5.36 1.47; P -1.83 12.26 1.78; P -0.82 3.61 2.06; P 7.18 2.13 1.42; P 6.42 10.29 2.04; P 2.64 4.89 1.65; P -2.85 9.26 2.19; P 0.50 5.31 1.67; P 5.15 2.76 1.85; P 8.64 7.15 2.14; P 4.36 10.87 1.63; P 5.99 8.13 2.57; P -2.78 5.78 2.43; P 7.33 0.21 2.51; P 2.67 2.85 2.50; P 12.12 0.85 1.00; P -1.71 7.50 1.64"}}], "denser_layers": "With 27 copies DFT's relaxations left no such layer: a copy rose out of contact with the slab (1 start). So the last row is where the search ended, and a real layer may saturate before or after it.", "unevenness": "In rev-vdW-DF2 these counts lie above patches of a thinner and a denser layer: 8 (0.28 eV a cell), 25 (0.84 eV a cell). Either the copies gather into islands, or the cell or the search missed a lower arrangement.", "lower_structures": ["In rev-vdW-DF2, with 25 in the cell, a start in which a copy rose out of contact with the slab ended 1.01 eV a cell lower, so that layer is at best metastable.", "In rev-vdW-DF2, with 26 in the cell, a start in which a copy rose out of contact with the slab ended 0.47 eV a cell lower, so that layer is at best metastable."], "whether_the_methods_agree_on_further_copies": {"margin_eV": 0.05, "on_each_member's_sign": {"agree": 6, "disagree": 3}, "on_each_pair's_order": {"agree": 31, "disagree": 1, "too_close_to_tell": 4}}, "run_times": ["a search for a fragment's layers with the learned potential PET-MAD (124 atoms): 6,733 s on 16 vCPUs (AMD EPYC).", "anneals by molecular dynamics, and relaxations with a learned potential, and not DFT, 10 runs (97 to 123 atoms): 120 to 137 s each on one shared H100.", "relaxations with a learned potential, and not DFT, 10 runs (97 to 123 atoms): 1 to 2 s each on one shared H100.", "rev-vdW-DF2 relaxation of a slab in our DFT code, 35 runs (96 to 123 atoms): 34 to 314 s each on 16 vCPUs (AMD EPYC, Intel Xeon).", "rev-vdW-DF2 single point on a slab in our DFT code, with a search for lower electronic states, 11 runs (96 to 122 atoms): 20 to 423 s each on 16 vCPUs (AMD EPYC).", "r²SCAN+rVV10 single point on a slab in our DFT code, with a search for lower electronic states, 10 runs (96 to 122 atoms): 98 to 210 s each on 16 vCPUs (AMD EPYC).", "optB88-vdW single point on a slab in our DFT code, with a search for lower electronic states, 10 runs (96 to 122 atoms): 33 to 51 s each on 16 vCPUs (AMD EPYC).", "RPBE single point on a slab in our DFT code, with a search for lower electronic states, 10 runs (96 to 122 atoms): 19 to 45 s each on 16 vCPUs (AMD EPYC).", "rev-vdW-DF2 force constants of an adsorbate by finite differences in our DFT code, 9 runs (97 to 122 atoms): 109 to 182 s each on 16 vCPUs (AMD EPYC)."]}